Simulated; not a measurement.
{"formula": "Mn2PdCuN", "space_group": "P4/mmm", "property": "electric field gradients and quadrupole couplings", "method": {"name": "r²SCAN", "program": "dft", "known_error": "In our tests on 74 crystals, none a known magnet or with a U, 83 quadrupole couplings lay typically 10% from the measured ones, but small ones can be far off, and in four salts with nearly degenerate d orbitals Fe's Mössbauer splittings were mostly 1.6 to 3 times too large."}, "notes": ["The gradients are for atoms at rest. Vzz is the tensor's principal value of largest size. A coupling is the size of eQVzz/h, for the isotope's tabulated quadrupole moment Q (Stone, IAEA, INDC(NDS)-0833, 2021).", "The remaining notes are on the crystal's structure and ground state.", "r²SCAN can give a metal moments that are too large, or that the real one lacks, and can choose the wrong order.", "r²SCAN's large moments on Mn made several metals' volumes over 5% too large in our tests."], "caution": "Some of these results are doubtful; see the notes after them.", "structure": {"cell": {"a": 3.983, "c": 3.857}, "sites": [["Mn", "2e", 0, 0.5, 0.5], ["Pd", "1a", 0, 0, 0], ["Cu", "1c", 0.5, 0.5, 0], ["N", "1d", 0.5, 0.5, 0.5]], "relaxed_in": "r²SCAN", "starting_structure": "a calculated one from the Alexandria database"}, "values": {"sites": {"Mn": {"Vzz_1e21_V_per_m2": -6.76, "asymmetry": 0.13, "isotope": "55Mn", "quadrupole_coupling_size_MHz": 53.9, "highest_NQR_line_MHz": 16.1}, "Pd": {"Vzz_1e21_V_per_m2": null}, "Cu": {"Vzz_1e21_V_per_m2": -2.63, "asymmetry": 0.0, "Vzz_axis": "along c (towards a neighbouring N)", "isotope": "63Cu", "quadrupole_coupling_size_MHz": 14.0, "highest_NQR_line_MHz": 7.01}, "N": {"Vzz_1e21_V_per_m2": 2.74, "asymmetry": 0.0, "isotope": "14N", "quadrupole_coupling_size_MHz": 1.36, "highest_NQR_line_MHz": 1.02}}}, "ground_state": {"method": "r²SCAN", "program": "dft", "energy_above_hull_meV_per_atom": 76, "magnetic_order": "antiferromagnetic"}, "notes_on_the_results": {"notes": ["In 10²¹ V/m², Vzz comes out as −2.98 (asymmetry 0.11) at Pd. That isn't given as a value, since it's what is left of large parts that cancel, on which our codes have disagreed.", "By Löwdin's projections, Cu's d orbitals hold 9.65 electrons, and dxy + dx²−y² − (dxz + dyz)/2 − dz² is +0.21, with z along the axis of Vzz. These counts move charge from anions to cations, so they compare only between sites with like neighbours, and to about 0.03 electron. A positive imbalance makes Vzz more positive, but uneven p orbitals, which aren't counted, often outweigh it.", "At Mn and N, a coarser mesh of k-points may change the gradient by up to a quarter, or by 0.04 × 10²¹ V/m² where it is small.", "The gradients are those of the magnetic state, whose order, uneven filling of the orbitals or slight distortion can give a site a gradient or an asymmetry that the structure's symmetry forbids. Where it makes a site's atoms differ, the largest is given. Vzz runs from −2.63 to −1.27 at Cu and from +1.90 to +2.74 at N. An NQR line leaves out the hyperfine field of that order, which would split it."]}, "run_times": {"this_property": ["r²SCAN single point with electric field gradients, 2 runs (20 atoms, spin-polarised): 40 s (350 k-points) and 88 s (792 k-points) on 16 vCPUs (Intel Xeon).", "r²SCAN single point (20 atoms, 500 k-points, spin-polarised): 43 s on 16 vCPUs (AMD EPYC).", "Together these used 46 vCPU-minutes."]}}